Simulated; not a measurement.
{"title": "Diffusion of Bi through ε-TaN, by Ta vacancies", "series": ["Bi in conducting nitrides, on a metal's site", "Guests in ε-TaN, on the Ta site"], "method": "Plane-wave PAW DFT in our DFT code, in a neutral periodic cell of the ideal crystal, of fixed size, at 0 K, with no zero-point energy or spin–orbit coupling. The learned potential PET-OMat-S 1.0 proposed starting structures, and gives none of the values. r²SCAN relaxed them with quicker settings: a 2×2×2 k-mesh, a smearing of 0.2 eV, coarser grids, larger cores for a host's late metals, and plane waves that fade out around 390 eV. r²SCAN's energies are single points at those structures, on a 5×4×4 mesh (interpolated from a coarser one) with that cutoff at 510 eV and a search for lower electronic and magnetic states, and are extrapolated from a smearing of 0.1 eV to none. PBEsol, RPBE and optB86b-vdW gave single points on the coarse mesh, with spin only where r²SCAN has moments and with those structures stretched to each one's own lattice, and take r²SCAN's correction for the mesh. Tantalum has 13 valence electrons.", "search": "The potential found 26 forms and tried 117 paths between them. r²SCAN then made 27 relaxations, screened the saddles that could matter by single points, and made 24 climbing-image elastic bands, from bent starts. No saddle's vibrations were calculated. The search allows one vacancy, within 6.1 Å of the guest, and at most one host atom on a wrong site, so it leaves out clusters of vacancies. This is diffusion through the perfect lattice, while in a real film grain boundaries are often much faster.", "definitions": "The migration barrier is the highest saddle of the lowest path found on which the guest can travel without end, over the defect's lowest form. The pair has to travel as a whole, so the vacancy must also get round the guest, or leave it and come back. A binding energy is positive where the two attract. The activation energies are the highest saddle over the lone guest on its site, with and without the cost of making the vacancy, and hold at low temperature while few guests are paired. But where a vacancy costs less than the binding energy, most guests on these sites are paired in equilibrium, so the one with equilibrium vacancies counts from the pair, and equals the migration barrier. Clusters aren't allowed for. A guest that prefers another sort of site has to pay that difference too. A removed host atom goes to a reservoir at either of two limits. Each is where the host meets that pure element (body-centred cubic Ta; N₂ gas) or, if that comes first, where the other element's vacancies cost nothing. Each method has its own limits, which are named as in r²SCAN. These are outer bounds, which ignore antisites, the host's other compounds and any that the guest would form. A relaxation volume is by how much the defect would swell the crystal at a fixed shape (which the bulk modulus also assumes), and directions are on the conventional cell's three axes.", "known_errors": "Against measurements, the main method's activation energies with equilibrium vacancies, taken at a pure element's chemical potential or midway between the two and not at these records' narrower limits, were 51% off on average (2.25 eV, and at worst 101% too high, for Mo in MoSi₂) for 10 cases in TiC, ZrC, NbC, NiAl, MoSi₂, TiSi₂, CoSi₂ and TiN, and 9 were too high. That misses our mark for the values. The other functionals erred alike. The cell's size and the search's limits explain a part. The rest, which wasn't tested, is probably that real samples are off stoichiometry, and diffuse by clusters of defects or along boundaries. So diffusion in a real film may be many decades faster. The barrier wasn't checked apart from the other terms. In tests, a final mesh 1.6 times as dense moved 9 barriers by 0.01 eV on average (0.4% of their size, and 0.03 eV at most), and 21 vacancies' formation energies by 0.03 eV on average (1.4% of their size, and 0.13 eV at most). Cells of twice the size moved 14 barriers by 0.09 eV on average (3.0% of their size, and 0.39 eV at most), and 12 vacancies' formation energies by 0.07 eV on average (2.3% of their size, and 0.29 eV at most). VASP in our DFT code's place moved 7 barriers by 0.01 eV on average (0.3% of their size, and 0.02 eV at most), and 4 vacancies' formation energies by 0.01 eV on average (0.3% of their size, and 0.02 eV at most). The search can miss a lower path or form. Of 53 routes that a test searched again, twice as hard and with other potentials, 4 ended with a saddle or a resting form over 0.1 eV lower, and 2 with one that much higher, by up to 23% of the barrier. Binding energies are less sure in proportion. The denser mesh moved 7 of them by 0.03 eV on average (9% of their size, and 0.06 eV at most), and the larger cells moved 10 by 0.04 eV (10%, and 0.14 eV at most).", "host": {"name": "ε-TaN", "structure": "the hexagonal ε phase", "space_group": "P-62m (189)", "r²SCAN lattice constants, Å": [5.201, 5.201, 2.909], "r²SCAN bulk modulus, GPa": 324, "supercell": "270 sites, at least 14.55 Å from their images", "formation energy, eV per atom": {"r²SCAN": -1.35, "PBEsol": -1.34, "RPBE": -0.98, "optB86b-vdW": -1.34}, "r²SCAN mean Bader charges, e": {"Ta": 1.72, "N": -1.72}, "r²SCAN chemical potentials, in eV from the pure elements'": {"Ta-rich": {"Ta": 0.0, "N": -2.7}, "N-rich": {"Ta": -2.7, "N": 0.0}}}, "values": {"migration barrier, eV": {"r²SCAN": 4.95, "PBEsol": 4.82, "RPBE": 4.62, "optB86b-vdW": 4.71}, "vacancy's formation energy, eV": {"against pure Ta": {"r²SCAN": 2.78, "PBEsol": 2.95, "RPBE": 2.15, "optB86b-vdW": 2.82}, "Ta-rich": {"r²SCAN": 2.78, "PBEsol": 2.95, "RPBE": 2.15, "optB86b-vdW": 2.82}, "N-rich": {"r²SCAN": 0.08, "PBEsol": 0.26, "RPBE": 0.19, "optB86b-vdW": 0.14}}, "activation energy with equilibrium vacancies, eV": {"Ta-rich": {"r²SCAN": 7.65, "PBEsol": 7.66, "RPBE": 6.69, "optB86b-vdW": 7.46}, "N-rich": {"r²SCAN": 4.95, "PBEsol": 4.97, "RPBE": 4.73, "optB86b-vdW": 4.78}}, "binding energy of the lowest pair, eV": {"r²SCAN": 0.08, "PBEsol": 0.11, "RPBE": 0.08, "optB86b-vdW": 0.06}, "activation energy at a fixed concentration of vacancies, eV": {"r²SCAN": 4.87, "PBEsol": 4.71, "RPBE": 4.54, "optB86b-vdW": 4.65}, "the path's highest hop that moves the guest": {"in which": "the guest moves 1.28 Å", "its top over the lowest pair, eV": {"r²SCAN": 0.55, "PBEsol": 0.34, "RPBE": 0.57, "optB86b-vdW": 0.39}}, "directions": "That barrier is for travel along [0 0 1] or any equivalent. A vacancy that goes further than 6.1 Å from the guest wasn't tried, and might open more directions at that barrier.", "migration barrier in all three dimensions (an upper bound), eV": {"r²SCAN": 6.3, "PBEsol": 6.54, "RPBE": 5.61, "optB86b-vdW": 6.23}, "agreement": "r²SCAN, PBEsol, RPBE and optB86b-vdW put the migration barrier from 4.62 to 4.95 eV, a spread of 7% of r²SCAN's value."}, "rates": {"about": "Each is log₁₀ of a rate in s⁻¹, as ν exp(−E/kT) with that functional's energy. ν is 3.4 THz, the frequency in a sine-shaped well of the limiting hop's r²SCAN height, length and mass. That leaves out the entropy and the number of equivalent hops, which can add two or more decades, and an error of 0.1 eV is 0.75 decades at 400 °C.", "one pair's passages over the highest saddle": {"100 °C": {"r²SCAN": -54.3, "PBEsol": -52.6, "RPBE": -49.9, "optB86b-vdW": -51.1}, "400 °C": {"r²SCAN": -24.5, "PBEsol": -23.6, "RPBE": -22.1, "optB86b-vdW": -22.7}, "800 °C": {"r²SCAN": -10.7, "PBEsol": -10.1, "RPBE": -9.2, "optB86b-vdW": -9.6}}}, "the lowest form, in r²SCAN": {"form": "The guest is on a site of Ta, 0.15 Å from its centre. Empty site: Ta (3.2 Å from the guest).", "guest's nearest atoms' distances, Å": {"N": [2.25, 2.31, 2.35]}, "guest's Bader charge, e": 0.7, "guest's Bader volume, Å³": 19.7, "guest's moment, μB": 0.0, "relaxation volume, Å³": 3.2, "atoms around the guest (x y z from it, Å)": "N -1.21 -1.89 0.07; N 2.31 0.14 0.01; N -1.10 2.07 0.02; Ta -0.01 0.14 -2.95; Ta 0.02 0.14 2.95; N 1.65 -2.55 0.07; N -3.14 0.14 0.01; Ta 0.01 -2.92 1.38; Ta -2.55 -1.42 -1.44; N 1.60 2.87 0.02; Ta 2.64 -1.42 -1.43; Ta -2.64 -1.40 1.48; Ta 2.68 -1.37 1.48; Ta -2.61 1.67 -1.44; Ta -2.61 1.67 1.47; Ta 2.66 1.65 -1.44; Ta 2.66 1.65 1.47; N -1.01 -1.64 2.90; Ta 0.01 3.18 -1.44; N -1.05 -1.58 -2.93"}, "the highest saddle, in r²SCAN": {"on a hop in which": "an atom of Ta moves 3.26 Å", "that atom's nearest atoms' distances, Å": {"N": [1.93, 2.14, 2.21, 2.31]}, "guest's nearest atoms' distances, Å": {"N": [2.29, 2.3, 2.31]}, "guest's Bader charge, e": 0.85, "guest's Bader volume, Å³": 20.5, "guest's moment, μB": 0.0, "relaxation volume, Å³": 8.1, "atoms around the guest (x y z from it, Å)": "N 2.29 0.01 0.11; N -1.15 -1.98 0.14; N -1.13 2.00 0.12; Ta 0.02 0.02 3.02; N 1.59 -2.71 0.12; N -3.14 0.03 0.15; N 1.59 2.74 0.12; Ta 2.65 1.51 -1.36; Ta -2.62 1.59 -1.34; Ta -2.70 -1.53 -1.28; Ta -0.01 3.08 -1.35; N -1.17 -1.80 -2.59; Ta 2.69 -1.50 -1.35; Ta -0.03 -3.10 -1.35; Ta 0.01 -3.02 1.59; Ta -2.61 -1.51 1.61; Ta 2.65 -1.49 1.58; Ta -2.62 1.55 1.58; Ta 2.65 1.53 1.57; Ta 0.01 3.07 1.57; N 1.97 -0.08 -2.85; N -1.04 1.86 -2.74"}, "path": {"about": "Energies here are r²SCAN's with the quicker settings, over form A, which is the lowest with the final ones. These hops can be repeated without end, and each round advances the guest by 2.91 Å along [0 0 1] on average.", "forms": {"A": {"energy, eV": 0.0, "form": "The guest is on a site of Ta, 0.15 Å from its centre. Empty site: Ta (3.2 Å from the guest)."}, "B": {"energy, eV": 0.25, "form": "The guest is on a site of Ta, 0.03 Å from its centre. Empty site: Ta (5.3 Å from the guest)."}, "C": {"energy, eV": 0.42, "form": "The guest is on a site of Ta, 0.18 Å from its centre. Empty site: Ta (2.7 Å from the guest)."}, "D": {"energy, eV": 0.08, "form": "The guest lies off the sites, 1.45 Å from the nearest. Empty sites: Ta (1.5 Å from the guest), Ta (1.5 Å from the guest)."}}, "hops": [{"from": "A", "to": "B", "in which": "an atom of Ta moves 2.68 Å", "top, eV": 3.98}, {"from": "B", "to": "C", "in which": "an atom of Ta moves 3.26 Å", "top, eV": 4.91}, {"from": "C", "to": "D", "in which": "the guest moves 1.28 Å", "top, eV": 0.54}, {"from": "D", "to": "C", "in which": "the guest moves 1.28 Å", "top, eV": 0.54}, {"from": "C", "to": "B", "in which": "an atom of Ta moves 3.26 Å", "top, eV": 4.91}, {"from": "B", "to": "A", "in which": "an atom of Ta moves 2.68 Å", "top, eV": 3.98}, {"from": "A", "to": "A", "in which": "an atom of Ta moves 2.72 Å", "top, eV": 4.51}]}, "run_times": ["r²SCAN relaxation of the perfect supercell, in our DFT code (270 atoms): 568 s on 16 vCPUs (AMD EPYC).", "r²SCAN single points at the full cutoff, on the fine mesh with a search for lower electronic states, and on the coarse mesh, in our DFT code, 2 runs (269 to 270 atoms): 63 to 91 s each on one H200.", "single points in PBEsol, RPBE, optB86b-vdW, in our DFT code, 2 runs (269 to 270 atoms): 1,193 to 1,600 s each on 8 vCPUs (AMD EPYC, Intel Xeon).", "relaxations of a reference crystal or molecule in each functional, in our DFT code, 8 runs (1 to 6 atoms): 5 to 84 s each on 8 vCPUs (AMD EPYC, Intel Xeon).", "a search for forms and paths with the learned potential PET-OMat-S 1.0, which only proposes structures (269 atoms): 3,944 s on 8 vCPUs (AMD EPYC).", "a stretch of the search for the lowest path, which is many r²SCAN relaxations and elastic bands, in our DFT code (269 atoms): 1,779 s on one H100.", "r²SCAN single points at the full cutoff, on the fine mesh with a search for lower electronic states, and on the coarse mesh, in our DFT code, 7 runs (269 to 270 atoms): 72 to 180 s each on one H100.", "single points in PBEsol, RPBE, optB86b-vdW, in our DFT code, 2 runs (269 to 270 atoms): 21 to 154 s each on one H100.", "a search for single sites' forms with the learned potential PET-OMat-S 1.0, which only proposes structures, 2 runs (269 to 270 atoms): 395 to 2,452 s each on 4 vCPUs (AMD EPYC, Intel Xeon).", "r²SCAN relaxations of one site, in our DFT code, 2 runs (269 to 270 atoms): 1,191 to 1,953 s each on 8 vCPUs (AMD EPYC, AMD EPYC 9755)."]}